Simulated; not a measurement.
{"formula": "Na2CdF4", "space_group": "Pbam", "property": "relaxed structure and formation energy", "method": {"name": "r²SCAN", "program": "dft", "known_error": "On oxides and halides in our tests, it missed measured formation enthalpies by 0.07 eV per atom and volumes by 1% on average. Its competing phases and elements may have used any of our builds. Put on one zero, their energies agreed within 0.13 meV per atom in nine of ten, but about one magnetic run in fifty ended in another state."}, "notes": ["A learned potential took the relaxation's first steps, and DFT finished it. No distortion of lower symmetry was looked for, except any that an order of spins or orbitals brings, so the crystal may be unstable against one.", "The hull is built from a list of measured and predicted phases of these elements, in the same method. Most of those were relaxed by a learned potential and then loosely by DFT, which in a few left the potential's cell as it was.", "A label such as F1 counts that element's sites, in the structure's order.", "The formation energy is relative to bcc Na, hcp Cd and F₂ molecules.", "Our list of phases has no other structure of this formula, so none was compared.", "The gap of a halide in r²SCAN is typically 25 to 35% too narrow, by our tests."], "structure": {"cell": {"a": 5.715, "b": 9.761, "c": 3.367}, "sites": [["Na", "4g", 0.0652, 0.3187, 0], ["Cd", "2b", 0, 0, 0.5], ["F", "4g", 0.2502, 0.54, 0], ["F", "4h", 0.1512, 0.7924, 0.5]], "relaxed_in": "r²SCAN", "before_relaxation": {"source": "a calculated one, made by putting other elements into a structure from the Materials Project or the Crystallography Open Database and relaxing it with the learned potential PET-OMat", "space_group": "Pbam", "cell": {"a": 5.814, "b": 10.088, "c": 3.424}, "sites": [["Na", "4g", 0.0639, 0.3195, 0], ["Cd", "2b", 0, 0, 0.5], ["F", "4g", 0.2496, 0.5396, 0], ["F", "4h", 0.1494, 0.7951, 0.5]]}}, "values": {"formation_energy_eV_per_atom": -2.741, "energy_above_hull_meV_per_atom": 15, "cohesive_energy_eV_per_atom": 3.7, "band_gap_eV": 4.71, "gap_is_direct": false, "least_direct_gap_eV": 4.8, "density_g_per_cm3": 4.14, "volume_Å3_per_atom": 13.42, "magnetic_order": "none", "dimensions_of_bonding": 3, "is_polar": false, "nearest_neighbours_Å": {"Cd–F": 2.2, "Na–F": 2.27}, "neighbours": {"Na": "7 F (6 at 2.27 to 2.40 and 1 at 2.92 Å)", "Cd": "6 F (2 at 2.20 and 4 at 2.24 Å) [CdF₆ octahedron, angles 83 to 97°]", "F1": "2 Cd at 2.24 Å and 3 Na (1 at 2.27, 1 at 2.40 and 1 at 2.92 Å)", "F2": "1 Cd at 2.20 Å and 4 Na at 2.35 Å"}, "shortest_distances_of_other_pairs_Å": {"Na–Na": 3.16, "Cd–Cd": 3.37, "Na–Cd": 3.48}, "lowest_mixture_of_other_formulas": [{"formula": "NaF", "space_group": "Fm-3m", "share_of_atoms": 0.571, "formation_energy_eV_per_atom": -2.951, "structure_is_from": "the Materials Project"}, {"formula": "CdF2", "space_group": "Fm-3m", "share_of_atoms": 0.429, "formation_energy_eV_per_atom": -2.495, "structure_is_from": "the Materials Project"}], "energy_above_that_mixture_meV_per_atom": 15}, "notes_on_the_results": {"notes": ["Through its 7 F, Na shares faces with 2 Na, edges with 3 Na and 4 Cd, and corners with 6 Na and 2 Cd. Through its 6 F, Cd shares edges with 8 Na and 2 Cd, and corners with 4 Na.", "No moments survive from a start with parallel spins.", "The band gap is indirect, from the zone-boundary point k = (0, 0, 0.5) to Γ. The least direct gap lies at Γ. Here k is in the reciprocal axes of the conventional cell."]}, "run_times": {"relaxation_and_ground_state": ["The learned potential PET-MAD, first guess at the structure, which DFT may not use (14 atoms): 12 s on 4 vCPUs (Intel Xeon).", "r²SCAN single point, 2 runs (14 atoms): 6 s (60 k-points, spin-polarised) and 10 s (210 k-points) on 4 vCPUs (AMD EPYC).", "r²SCAN relaxation (14 atoms, 60 k-points, 6 steps): 7 s on 4 vCPUs (AMD EPYC).", "r²SCAN single point with band energies (14 atoms, 60 k-points, bands at 91 k-points): 5 s on 16 vCPUs (AMD EPYC).", "r²SCAN single point with band energies (14 atoms, 60 k-points, bands at 15 k-points): 4 s on 4 vCPUs (AMD EPYC).", "Together these used 3.9 vCPU-minutes."]}}